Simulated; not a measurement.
{"material": "amorphous Ba₀.₆Ca₀.₄O₁ on GaN", "family": "amorphous insulators on GaN and silicon carbide", "design": {"channel": "GaN", "host": "Ba", "guest": "Ca", "share": 0.4, "nitrogen": 0}, "what": "one cell of amorphous Ba₀.₆Ca₀.₄O₁", "formula": "Ba29Ca19O48", "method": "Quenched from the melt with the learned potential PET-MAD, which also gave the vibrations, and relaxed with its cell in r²SCAN (our DFT code). The gap with vibrations is from one snapshot, so its difference from the gap at rest is noisy. A gap is at Γ. It passes over one filled level for every 20 anions, and up to as many empty ones that are spread over fewer than ten atoms. Our DFT code is version 0.2.0, and VASP is version 6.6.1, in our patched build r10. PET-MAD gives forces in two ways, as the gradient of its energy and by a quicker direct prediction, which needn't agree with it. This cell was quenched with the gradient, and the glasses in the method's own check against measurements with the direct forces. The optical permittivity is from r²SCAN in VASP.", "check_against_measurements": {"summary": "Barriers for holes were compared with 18 photoemission values from three groups, mostly of simple oxides on GaN. A change of insulator within one group's values was 0.63 eV off, against 1.03 eV for predicting no change, but among the metal oxides alone it was hardly better than predicting no change. Barriers for electrons failed the same check (1.6 eV off, no better than no change), and oxynitrides, the interface's own dipole and the other properties are unchecked.", "properties": {"barrier for holes": {"bar": "missed, with an error in a change of 0.63 eV, where 0.5 was allowed and predicting no change gives 1.03", "least_change_taken_as_resolved": "0.65 eV"}}, "failed": {"barrier for electrons": "an error in a change of 1.63 eV, against a bar of 0.50 and 1.60 for predicting no change"}}, "known_limit": "Against 12 measured cases on GaN and SiC, ten of this method's conduction edges were within about 0.8 eV, as often high as low. MgO's was about 3 eV too low, and that of an oxide of Al and Ti 1.5 eV too high. So a change in the barrier for electrons between insulators was no better than predicting none.", "caveats": ["By our own rule, a cell is partly crystallised if its cations' strongest Bragg peak is over half a perfect crystal's. Glassy ones have 0.15 to 0.4 of it, and some lie between.", "The hybrid's gaps of these glasses can miss those of real films by about 2 eV either way. Silica's is 9.9 eV against a measured 8.9 (Afanas'ev and Stesmans, 2000), and MgO's barriers on GaN are 2.3 eV for holes and 0.1 for electrons, against a measured 1.2 and 2.8 (Supardan and colleagues, 2019)."], "quench_ps": 13.8, "partly_crystallised": false, "density_g_cm3": 4.656, "optical_permittivity_zz": 3.648, "gap_ev": {"r2scan": 2.685, "hse06": 3.565, "dielectric_dependent_pbe0": 4.483, "dielectric_dependent_pbe0_with_vibrations": 4.253}, "cations": {"Ba": {"anions_around": 4.897, "median_bond_angstrom": 2.664}, "Ca": {"anions_around": 4.895, "median_bond_angstrom": 2.327}}, "largest_force_left_ev_angstrom": 0.073, "structure_from_learned_potential": {"lattice_angstrom": [[12.703, 0.0, 0.0], [0.0, 12.703, 0.0], [0.0, 0.0, 12.703]], "sites_fractional": [["Ba", 0.5301, 0.6301, 0.2492], ["Ba", 0.6816, 0.3775, 0.3119], ["O", 0.7884, 0.473, 0.4346], ["Ba", 0.593, 0.3823, 0.0243], ["O", 0.6385, 0.039, 0.1173], ["O", 0.7146, 0.5266, 0.9346], ["O", 0.923, 0.0988, 0.1011], ["Ba", 0.7941, 0.644, 0.0705], ["Ca", 0.9791, 0.9769, 0.6667], ["Ca", 0.8933, 0.4352, 0.5608], ["O", 0.0668, 0.4559, 0.5114], ["Ca", 0.7178, 0.8577, 0.4719], ["Ba", 0.2265, 0.0965, 0.5745], ["Ca", 0.5235, 0.1006, 0.474], ["O", 0.1219, 0.5159, 0.8206], ["O", 0.4468, 0.0381, 0.3218], ["O", 0.1832, 0.0988, 0.0907], ["O", 0.5711, 0.7387, 0.6528], ["O", 0.3363, 0.7825, 0.364], ["Ca", 0.5525, 0.1489, 0.2245], ["Ba", 0.107, 0.4654, 0.2556], ["O", 0.4671, 0.5441, 0.0594], ["Ba", 0.1739, 0.7172, 0.7793], ["Ca", 0.8839, 0.3701, 0.0986], ["Ba", 0.3732, 0.3072, 0.3924], ["O", 0.6412, 0.189, 0.3763], ["Ba", 0.4536, 0.8378, 0.5141], ["O", 0.8738, 0.266, 0.5881], ["O", 0.9996, 0.3076, 0.9688], ["Ca", 0.6589, 0.8863, 0.7077], ["Ba", 0.6747, 0.5945, 0.5434], ["Ba", 0.9091, 0.7163, 0.6575], ["Ba", 0.5871, 0.6822, 0.9096], ["Ba", 0.829, 0.1432, 0.2648], ["O", 0.1046, 0.933, 0.2731], ["O", 0.6717, 0.8739, 0.8827], ["O", 0.5825, 0.7947, 0.3688], ["Ba", 0.1928, 0.4236, 0.6679], ["O", 0.2117, 0.2086, 0.4105], ["O", 0.9989, 0.0617, 0.5157], ["Ca", 0.0205, 0.9564, 0.1205], ["Ba", 0.7874, 0.0969, 0.5349], ["Ba", 0.2477, 0.0644, 0.278], ["Ba", 0.9893, 0.8834, 0.4205], ["O", 0.07, 0.8282, 0.6422], ["Ca", 0.2545, 0.9626, 0.006], ["O", 0.9503, 0.7013, 0.8715], ["Ba", 0.9229, 0.5148, 0.862], ["O", 0.9617, 0.307, 0.2481], ["O", 0.8908, 0.8262, 0.1069], ["O", 0.809, 0.9624, 0.3657], ["O", 0.2361, 0.5714, 0.0532], ["O", 0.1926, 0.2076, 0.7254], ["Ba", 0.3926, 0.2213, 0.7829], ["Ba", 0.0263, 0.2569, 0.4444], ["Ca", 0.4363, 0.6371, 0.7112], ["O", 0.0983, 0.8973, 0.9662], ["O", 0.5024, 0.4951, 0.7884], ["O", 0.322, 0.4864, 0.3231], ["O", 0.4443, 0.2849, 0.1762], ["O", 0.3157, 0.3473, 0.9278], ["Ba", 0.8808, 0.2535, 0.7784], ["Ca", 0.3417, 0.4457, 0.1504], ["Ba", 0.8871, 0.8838, 0.9067], ["Ba", 0.7613, 0.1335, 0.9884], ["Ca", 0.32, 0.2212, 0.0543], ["O", 0.931, 0.0694, 0.8113], ["O", 0.8002, 0.5161, 0.6875], ["O", 0.4031, 0.1839, 0.5718], ["Ca", 0.6692, 0.4407, 0.7865], ["O", 0.1961, 0.338, 0.1303], ["O", 0.317, 0.8537, 0.127], ["O", 0.6993, 0.2834, 0.8604], ["O", 0.2845, 0.6117, 0.638], ["O", 0.7068, 0.5608, 0.2222], ["Ba", 0.1029, 0.1331, 0.8862], ["Ba", 0.7214, 0.8791, 0.2022], ["Ba", 0.2267, 0.6175, 0.4484], ["Ca", 0.4506, 0.8715, 0.2549], ["O", 0.9554, 0.5307, 0.0907], ["O", 0.603, 0.9739, 0.5633], ["O", 0.8215, 0.8974, 0.6387], ["O", 0.0867, 0.6675, 0.2962], ["O", 0.5408, 0.7773, 0.1114], ["O", 0.8174, 0.7118, 0.4777], ["Ba", 0.5218, 0.9481, 0.9875], ["Ba", 0.8835, 0.6079, 0.3286], ["O", 0.7303, 0.2822, 0.1359], ["Ba", 0.0687, 0.6953, 0.0484], ["Ca", 0.1507, 0.4211, 0.9746], ["Ca", 0.2037, 0.792, 0.2542], ["Ca", 0.0602, 0.2211, 0.1231], ["Ca", 0.3672, 0.7, 0.0493], ["Ca", 0.3683, 0.512, 0.9078], ["O", 0.3813, 0.6985, 0.872], ["O", 0.3701, 0.0856, 0.9351]]}, "structure_after_r2scan": {"lattice_angstrom": [[12.209, -0.26, 0.899], [-0.26, 12.619, -0.165], [0.899, -0.165, 12.833]], "sites_fractional": [["Ba", 0.5292, 0.6253, 0.2763], ["Ba", 0.7393, 0.3849, 0.3093], ["O", 0.8257, 0.5025, 0.4331], ["Ba", 0.5927, 0.3353, 0.0002], ["O", 0.6169, 0.0009, 0.1412], ["O", 0.7866, 0.4283, 0.916], ["O", 0.9134, 0.0551, 0.1276], ["Ba", 0.8176, 0.6131, 0.052], ["Ca", 0.9406, 0.0446, 0.6693], ["Ca", 0.9008, 0.502, 0.574], ["O", 0.0808, 0.4734, 0.5976], ["Ca", 0.6928, 0.8742, 0.494], ["Ba", 0.2106, 0.0922, 0.5586], ["Ca", 0.494, 0.1134, 0.4807], ["O", 0.1907, 0.5114, 0.8425], ["O", 0.4214, 0.0424, 0.3428], ["O", 0.1765, 0.0761, 0.0729], ["O", 0.5692, 0.7722, 0.6419], ["O", 0.3404, 0.765, 0.3531], ["Ca", 0.5586, 0.1518, 0.2233], ["Ba", 0.0795, 0.4724, 0.227], ["O", 0.4856, 0.5063, 0.0277], ["Ba", 0.1538, 0.7982, 0.7339], ["Ca", 0.875, 0.3622, 0.0648], ["Ba", 0.3816, 0.3076, 0.3851], ["O", 0.6263, 0.2055, 0.3836], ["Ba", 0.4211, 0.843, 0.5125], ["O", 0.8362, 0.3456, 0.6417], ["O", 0.0067, 0.269, 0.9688], ["Ca", 0.6139, 0.9205, 0.7276], ["Ba", 0.6575, 0.6043, 0.5557], ["Ba", 0.8444, 0.7767, 0.692], ["Ba", 0.6176, 0.6411, 0.8822], ["Ba", 0.8261, 0.126, 0.3114], ["O", 0.1046, 0.9313, 0.2833], ["O", 0.6942, 0.837, 0.8637], ["O", 0.5841, 0.8006, 0.3729], ["Ba", 0.2267, 0.3697, 0.6886], ["O", 0.1997, 0.2134, 0.4146], ["O", 0.9221, 0.1173, 0.5029], ["Ca", 0.0364, 0.9341, 0.1311], ["Ba", 0.7255, 0.1615, 0.5914], ["Ba", 0.2473, 0.0833, 0.2609], ["Ba", 0.97, 0.9173, 0.4478], ["O", 0.0638, 0.923, 0.6312], ["Ca", 0.2733, 0.9416, 0.9921], ["O", 0.9798, 0.7055, 0.8282], ["Ba", 0.9822, 0.5167, 0.8028], ["O", 0.9311, 0.3146, 0.2273], ["O", 0.9252, 0.782, 0.1061], ["O", 0.8039, 0.9395, 0.358], ["O", 0.2468, 0.5467, 0.0745], ["O", 0.0831, 0.2007, 0.6852], ["Ba", 0.454, 0.1816, 0.7672], ["Ba", 0.0203, 0.2906, 0.4939], ["Ca", 0.4266, 0.6701, 0.7251], ["O", 0.1225, 0.892, 0.9238], ["O", 0.5204, 0.5176, 0.7525], ["O", 0.3548, 0.4834, 0.3207], ["O", 0.4316, 0.2531, 0.1598], ["O", 0.3167, 0.3125, 0.8924], ["Ba", 0.877, 0.2574, 0.8067], ["Ca", 0.348, 0.4235, 0.1512], ["Ba", 0.9063, 0.8685, 0.9278], ["Ba", 0.7743, 0.0981, 0.0192], ["Ca", 0.3203, 0.201, 0.0305], ["O", 0.9131, 0.0579, 0.8459], ["O", 0.7781, 0.5788, 0.6999], ["O", 0.3716, 0.2213, 0.5831], ["Ca", 0.6929, 0.4178, 0.7525], ["O", 0.1945, 0.3153, 0.1268], ["O", 0.3205, 0.8431, 0.1216], ["O", 0.6499, 0.2432, 0.7949], ["O", 0.3087, 0.7029, 0.6161], ["O", 0.7314, 0.5664, 0.2244], ["Ba", 0.1068, 0.1064, 0.872], ["Ba", 0.73, 0.8551, 0.2073], ["Ba", 0.2255, 0.6004, 0.4597], ["Ca", 0.4584, 0.8782, 0.2538], ["O", 0.9911, 0.5103, 0.0511], ["O", 0.5444, 0.0209, 0.6072], ["O", 0.7765, 0.9626, 0.638], ["O", 0.0888, 0.6505, 0.335], ["O", 0.5486, 0.7522, 0.1262], ["O", 0.8127, 0.7448, 0.5067], ["Ba", 0.5323, 0.9038, 0.9947], ["Ba", 0.8837, 0.6688, 0.3301], ["O", 0.7118, 0.2591, 0.1241], ["Ba", 0.1278, 0.6696, 0.9872], ["Ca", 0.1516, 0.3981, 0.9807], ["Ca", 0.2012, 0.7838, 0.266], ["Ca", 0.0456, 0.2015, 0.1248], ["Ca", 0.3911, 0.674, 0.0691], ["Ca", 0.3739, 0.4925, 0.8939], ["O", 0.4143, 0.7045, 0.8977], ["O", 0.4053, 0.0564, 0.9223]]}, "run_times": ["r²SCAN and HSE06 on the channel's crystal in our DFT code (4 atoms): 11 s on 16 vCPUs (Intel Xeon).", "melt and quench of the insulator on the channel with PET-MAD, 10 runs (277 atoms): 812 to 1,783 s each on 16 vCPUs (AMD EPYC).", "r²SCAN relaxation of the stack in our DFT code, 10 runs (367 atoms): 680 to 2,554 s each on 16 vCPUs (Intel Xeon).", "melt, quench and vibrations of the glass with PET-MAD, on its energy's gradient, 6 runs (96 atoms): 2,388 to 3,480 s each on 4 vCPUs (AMD EPYC).", "r²SCAN relaxation of the glass in our DFT code, 6 runs (96 atoms): 109 to 918 s each on 16 vCPUs (AMD EPYC, Intel Xeon).", "levels of the glass in our DFT code, once with HSE06 and twice with dielectric-dependent PBE0, 6 runs (96 atoms): 302 to 595 s each on 16 vCPUs (AMD EPYC, Intel Xeon)."]}